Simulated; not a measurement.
{"formula": "LaCrRuO6", "space_group": "P-1", "property": "magnetic ground state among collinear orders", "method": {"name": "r²SCAN+U (U = 1 eV on Cr)", "program": "dft", "known_error": "On oxides and halides with a U in our tests, it told rightly whether a magnet has a net moment or is an antiferromagnet in 158 of 184, missed measured ordered moments by 0.3 μB on average, and gave an order to 10 of 11 that really have none. Its competing phases and elements may have used any of our builds. Put on one zero, their energies agreed within 0.13 meV per atom in nine of ten, but about one magnetic run in fifty ended in another state."}, "notes": ["The moments are spins alone, and a site's is that within a sphere whose radius is about 0.4 of its atom's shortest bond. That holds only a third to three quarters of a 4d or 5d ion's spin.", "A label such as O2 counts that element's sites, in the structure's order.", "With a U, an order of the d orbitals can distort a crystal far more than it really does."], "caution": "Some of these results are doubtful; see the notes after them.", "structure": {"cell": {"a": 5.066, "b": 5.084, "c": 10.365, "alpha": 90.19, "beta": 90.73, "gamma": 119.14}, "sites": [["La", "1a", 0, 0, 0], ["La", "1b", 0, 0, 0.5], ["Cr", "2i", 0.3308, 0.6723, 0.2507], ["Ru", "2i", 0.3314, 0.6711, 0.7502], ["O", "2i", 0.0062, 0.3729, 0.3544], ["O", "2i", 0.0085, 0.6226, 0.147], ["O", "2i", 0.3673, 0.3684, 0.65], ["O", "2i", 0.3704, 0.3721, 0.1491], ["O", "2i", 0.3726, 0.0033, 0.8556], ["O", "2i", 0.3779, 0.9903, 0.3533]], "relaxed_in": "r²SCAN+U (U = 1 eV on Cr)", "starting_structure": "a calculated one from the Open Quantum Materials Database"}, "values": {"magnetic_order": "antiferromagnetic", "kind_of_order_is_decided_in_this_method": false, "net_moment_μB_per_formula_unit": 0.0, "site_moments_μB": {"Cr": [1.7, -1.7], "Ru": [1.48, -1.48], "O2": [0.11, -0.11], "O4": [0.17, -0.17], "O5": [0.14, -0.14], "O3": [0.16, -0.16], "O1": [0.12, -0.12]}, "list_of_orders": [{"order": "spins opposed in 2/3 of the Cr–Ru pairs at 2.95 Å and all at 5.16 Å", "energy_meV_per_magnetic_atom": -32}, {"order": "the ground state's order (spins opposed in 2/3 of the Cr–Ru pairs at 2.95 Å and half at 5.16 Å)", "energy_meV_per_magnetic_atom": -31}, {"order": "spins opposed in 2/3 of the Cr–Ru pairs at 2.95 Å and none at 5.16 Å", "energy_meV_per_magnetic_atom": -31}, {"order": "spins opposed in 1/3 of the Cr–Ru pairs at 2.95 Å and none at 5.16 Å", "energy_meV_per_magnetic_atom": -25}, {"order": "parallel spins (2.0 μB on Cr)", "energy_meV_per_magnetic_atom": 0}, {"order": "spins opposed in all of the Cr–Ru pairs at 2.95 Å and none at 5.16 Å", "energy_meV_per_magnetic_atom": 36}, {"order": "Cr opposed to Ru (spins opposed in all of the Cr–Ru pairs at 2.95 Å and all at 5.16 Å)", "energy_meV_per_magnetic_atom": 44}]}, "ground_state": {"method": "r²SCAN+U", "program": "dft", "energy_above_hull_meV_per_atom": 31}, "notes_on_the_results": {"notes": ["By their coarse meshes of k-points, the list's energies can be several meV off.", "The crystal's structure is within 0.1 Å of space group C2/c.", "The crystal's relaxation began in space group P-31c with 18 atoms in the primitive cell, and didn't keep that symmetry.", "The magnetic order is undecided, since the states that were compared may fill their orbitals differently. The values are for the one that ends lowest. Spins are opposed in half of the Cr–Ru pairs at 2.92 Å and in all at 2.98 Å.", "This is the lowest state found from 24 collinear starts. The list's distances and energies, per Cr or Ru atom, are from rougher runs with fewer k-points, on the structure to which parallel spins first relaxed. With the two compared states relaxed and with the full k-points, this state lies 31 meV per Cr or Ru atom below parallel spins. The order that is lowest in the list has no final run to set against this one, so the pattern of the opposed spins is in doubt. The list leaves out further states, from −25 up. In the list, the states at 0, +36 and +44 are metals.", "The starting structure's symmetry leaves electrons in a partly filled degenerate level, which this order's lower symmetry splits. Parallel spins weren't found with it split alike, so the difference between the two isn't a coupling of spins alone.", "The electrons with a U may settle in several states, and this is the lowest that a search found in this cell. The orbitals with a U have less symmetry than the starting structure, and the atoms were free to follow.", "The crystal has moments on Ru, which has no U, and in our tests on such compounds the gap in r²SCAN+U was typically a third of HSE06's.", "The ground state leaves out spin–orbit coupling, which is strong on Ru, and can change or remove the moments, and with them the order and any gap."]}}